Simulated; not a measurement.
{"formula": "Ag4AlSn", "space_group": "P4/mmm", "property": "optical response and colour of a metal", "method": {"name": "r²SCAN", "program": "dft", "known_error": "In our tests on 21 metals, its reflectance near 633 nm missed the measured one by 4 percentage points in the median, but by 19 to 28 in copper, TiN and AuAl₂, and in an earlier test by 38 in VN."}, "notes": ["The spectrum is that of independent particles, without local fields or spin–orbit coupling. The free electrons' damping isn't calculated, but taken as 0.1 eV. The transitions between bands are smeared by 0.1 eV, and their lifetimes, which would smooth peaks and dips, are left out.", "A reflectance is a flat surface's at normal incidence, and the colour is that of its mirror reflection in daylight. They and ε are means over polarisations. The film is free-standing and has that mean ε, and the sunlight is AM1.5G. The sphere is far smaller than the wavelength, and a value for a range is a mean over photon energy.", "r²SCAN puts the filled d bands of Ag too high, so any transitions from them begin too low, in a true metal by some tenths of an eV.", "The lowest plasmon is taken as the first energy at which ε₁ rises through zero with an ε₂ under 2, or under 5 if that zero is sharp. The strongest peak of energy loss can lie far higher. Over 8 eV ε₁ often grazes zero, so the plasmon can be many eV wide, and another zero could have counted. Its energy hasn't been tested against measurement.", "The remaining notes are on the crystal's structure and ground state.", "r²SCAN puts grey tin, the reference for Sn, about 0.1 eV per atom too far below white tin, the metal (against the real difference in Mehl et al., arXiv:2010.07168). So a metal's formation energy can be about 0.1 eV too high for each Sn atom, as our fit to measured intermetallics also finds, with a wide scatter. That changes its energy above the hull only where elemental Sn is a competing phase."], "structure": {"cell": {"a": 3.172, "c": 10.86}, "sites": [["Ag", "2g", 0, 0, 0.3076], ["Ag", "2h", 0.5, 0.5, 0.14], ["Al", "1a", 0, 0, 0], ["Sn", "1d", 0.5, 0.5, 0.5]], "relaxed_in": "r²SCAN", "starting_structure": "a calculated one from the Alexandria database"}, "values": {"unscreened_plasma_energy_of_free_electrons_eV": 6.17, "least_unscreened_plasma_energy_over_polarisations_eV": 4.95, "polarisation_of_plasmon_and_onset": "across c", "lowest_plasmon_eV": 10.52, "interband_onset_eV": null, "reflectance_percent": {"450 nm": 72, "550 nm": 75, "633 nm": 74, "650 nm": 75}, "permittivity_at_633_nm": {"ε1": -20, "ε2": 24}, "interband_ε2": {"0.5 eV": 101, "0.75 eV": 58, "1 eV": 46, "1.25 eV": 46, "1.5 eV": 37, "2 eV": 22, "3 eV": 9.2, "5 eV": 3.3}, "plasmonic_quality_−ε1/ε2_at_633_nm": 0.85, "colour_CIELAB": {"L*": 89, "a*": -2, "b*": 2, "C*": 3}, "sunlight_absorbed_by_an_opaque_piece_percent": 24, "daylight_through_a_10_nm_film_percent": 18, "width_of_hyperbolic_range_eV": 0.0, "absorption_of_a_small_sphere_in_water_um2_per_um3": {"400 to 700 nm": 12, "700 to 1350 nm": 2.6}, "mean_interband_ε2_from_800_to_2500_nm": 54}, "ground_state": {"method": "r²SCAN", "program": "dft", "energy_above_hull_meV_per_atom": 92, "magnetic_order": "none"}, "notes_on_the_results": {"notes": ["The free electrons' plasma energy is 6.17 eV (6.7 across c and 4.9 along c). The plasmon is given for light polarised across c, where the crystal conducts best. With the transitions between bands, the lowest plasmon lies at 10.52 eV, where that polarisation's ε₁ rises through zero and ε₂, with the free electrons' part, is 1.6.", "For light polarised across c, the ε₂ of the transitions between bands is already over 1 at 0.3 eV, the lowest energy that is looked at, so no onset is given. A clear window, in which it stays under 1 just above the plasmon, is looked for only where the plasmon lies under 5 eV.", "The absorption of a small sphere of it in water has no strong, clear peak between 0.5 and 5 eV, but rises to 156 μm² per μm³ by 5 eV. The sphere's plasmon needs ε₁ near −3.5 and a small ε₂.", "From 0.89 eV to 1.30 eV, ε₁ is negative for one polarisation and positive for another. But to count as hyperbolic it has to be larger in size than ε₂ in both, and no such range is 0.05 eV wide. Within that stretch it comes nearest at 1.04 eV, where ε is −43 + 49i across c and 9.3 + 53i along c."]}, "run_times": {"this_property": ["r²SCAN single point with independent-particle optics (6 atoms, 588 k-points, 147-point k-mesh for the optics, 81 bands, k·p interpolation between the k-points): 36 s on 4 vCPUs (AMD EPYC)."]}}